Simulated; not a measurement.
{"formula": "CuCrP2S6", "space_group": "P2_1/c", "property": "lattice thermal conductivity", "of": {"temperature_K": 300}, "method": {"name": "the phonons' Boltzmann equation with three-phonon, four-phonon and isotope scattering but none by spins, and wave-like tunnelling between branches, on forces from r²SCAN+rVV10", "program": "The DFT code, phono3py 4.13 and FourPhonon 1.3, with our own scripts for the force constants", "known_error": "Our test against measurement left out runs that failed such a check."}, "notes": ["The forces are those of the antiferromagnetic state that was calculated, at 0 K. Heat that the spins carry is left out, and so is their scattering of phonons. That scattering would lower the lattice's part, above all where the spins are disordered. In our test at 300 K, MnF₂, MnO and MnTe, and NiO and Fe₂O₃ with a U, came out at 0.7 to 1.4 times their measured conductivities, but Cr₂O₃ at 3.4 times.", "Wavevectors q are in the reciprocal axes of the conventional cell.", "The remaining notes are on the crystal's structure and ground state.", "A measured crystal that otherwise matches it is reported with a distortion to a lower symmetry, which the calculated one lacks.", "Without a U, the gap in r²SCAN+rVV10 of a compound with moments on an open d shell can be several times too narrow.", "r²SCAN+rVV10 can choose the wrong magnetic order, or give one to a crystal that really has none."], "caution": "Some of these results are doubtful; see the notes after them.", "values": {"conductivity_W_per_m_K": null}, "structure": {"cell": {"a": 5.936, "b": 10.295, "c": 13.448, "beta": 106.62}, "sites": [["Cu", "4e", 0.179, 0.2517, 0.1394], ["Cr", "4e", 0.2514, 0.585, 0.2492], ["P", "4e", 0.2057, 0.5859, 0.6678], ["P", "4e", 0.3115, 0.5787, 0.836], ["S", "4e", -0.0033, 0.0605, 0.6223], ["S", "4e", 0.0224, 0.571, 0.3744], ["S", "4e", 0.0228, 0.7476, 0.1299], ["S", "4e", 0.4667, 0.7417, 0.3802], ["S", "4e", 0.4857, 0.5806, 0.1266], ["S", "4e", 0.4903, 0.072, 0.8695]], "relaxed_in": "r²SCAN+rVV10", "starting_structure": "a calculated one from the Materials Project"}, "ground_state": {"method": "r²SCAN+rVV10", "program": "dft", "energy_above_hull_meV_per_atom": 0, "magnetic_order": "antiferromagnetic", "kind_of_order_is_decided_in_this_method": false}, "notes_on_the_results": {"notes": ["The conductivity isn't settled, since the mesh of phonons is too coarse for it.", "The solution itself came to 4.95 W/(m K), as a mean over directions. That and the figures below may be far off, and count as no values. The force constants were fitted to the forces in 70 randomly displaced supercells, with Born charges found by perturbation theory with PBEsol+U, on the crystal as relaxed in that, with a U of 2.8 eV on Cr.", "By direction, the solution came to 7.23 W/(m K) along a, 6.64 along b and 1.44 along c, and its principal values are 0.98, 6.64 and 7.24. The lowest lies 1° from the normal to a and b. These values by direction aren't settled, since the mesh of phonons is too coarse for them.", "The heat capacity is 1.78 MJ/(m³ K). In displacements as large as classical thermal motion's, the cubic forces are 16% of the harmonic ones. The strongest bonds set that figure, which says little of a loosely held atom. Over all the modes, most of which carry little heat, the phonons' widths are on average 1.3% of their frequencies. Four-phonon collisions make 15% of the scattering of those that carry the heat.", "Half of the heat is carried by phonons below 51 cm⁻¹, and nine tenths below 103, in a spectrum that reaches 616 and whose widest gap runs from 438 to 511. Half is carried by free paths of over 68 nm, in modes that hold 0.58% of the heat capacity. Half is carried by phonons that are faster than 3.0 km/s, and half by those that live longer than 20 ps. These medians follow whichever modes still carry the heat, so more scattering can raise them.", "By frequency, 31% of the heat is carried below 40 cm⁻¹, and from there, in steps of 20 cm⁻¹, the shares are 30, 21, 7, 4, 2 and 2%, with 4% above 160. By branch, counted from the lowest at each wavevector, the first 6 carry 10, 20, 3, 7, 12 and 5%, and the other 114 together 43%.", "These are the 8 modes with the largest shares of the heat on this mesh of 105 wavevectors, each with its number of equivalent wavevectors, its frequency, speed and lifetime, and their joint share: branch 5 at q = (0, 1/5, 1/3), ×4, 44 cm⁻¹, 4.9 km/s, 35 ps, 5.6%; branch 4 at q = (0, 1/5, 0), ×2, 41 cm⁻¹, 6.0 km/s, 54 ps, 5.5%; branch 2 at q = (0, 1/5, 0), ×2, 24 cm⁻¹, 3.7 km/s, 120 ps, 4.5%; branch 2 at q = (1/7, 0, 0), ×2, 30 cm⁻¹, 3.6 km/s, 75 ps, 3.8%; branch 7 at q = (1/7, 0, 0), ×2, 52 cm⁻¹, 6.0 km/s, 24 ps, 3.3%; branch 2 at q = (1/7, 1/5, 0), ×4, 40 cm⁻¹, 3.5 km/s, 40 ps, 3.2%; branch 8 at q = (1/7, 1/5, 0), ×4, 63 cm⁻¹, 5.0 km/s, 20 ps, 3.2%; branch 8 at q = (1/7, 1/5, −1/3), ×4, 64 cm⁻¹, 4.8 km/s, 20 ps, 3.0%. The modes nearest Γ also stand for the longer waves that the mesh misses, so their shares, and those of the lowest frequencies, depend on the mesh. The four-phonon rates are sampled at random, so the lifetime and share of a mode that is scattered mostly that way can be far off.", "It would be 29% higher without four-phonon scattering, 1% higher with one isotope of each element, and 4% higher by relaxation times. Tunnelling between modes gives 3% of it, or 0.16 W/(m K), which is left out of the shares of the heat above. Our own correction for the longest sound waves, which phono3py's mesh samples poorly, gives 18% of the conductivity. In grains of 100 nm, whose walls scatter every phonon, it is 2.90 W/(m K), or 59% as much. That includes 0.16 W/(m K) of tunnelling, which was calculated again with the walls' scattering added to the modes' widths. Of the heat in those grains, tunnelling aside, half is carried below 63 cm⁻¹ and nine tenths below 134, and the lowest three branches carry 22%. Tunnelling isn't calculated again for the mean values without four-phonon scattering and with one isotope of each element, but is held at 0.16 W/(m K).", "By the fitted force constants, the lowest optical mode at Γ is 28 cm⁻¹, moving the atoms mostly along a, with 50% of its kinetic energy on S, 19% on Cu, 16% on P and 14% on Cr; and the lowest mode of the waves that double the cell, at q = (0, 0, 1/2), is 20 cm⁻¹, with 51% of its kinetic energy on S, 18% on Cu, 16% on P and 14% on Cr. Under 40 cm⁻¹ the fit can be off by tens of cm⁻¹, and can hide a weak instability. A mode can be low because its atoms are heavy, so these shares needn't show which atom is held most loosely.", "A separate calculation of its harmonic spectrum, by frozen waves, found no imaginary mode at its own wavevectors.", "The remaining notes are on the crystal's structure and ground state.", "The magnetic order is undecided, since the lowest states are too close to rank with confidence.", "The gap depends on the order: in r²SCAN+rVV10 and on the same k-points, another state, with a net moment of 3.0 μB per formula unit, has a gap that is 0.08 eV narrower."]}, "run_times": {"this_property": ["Drawing of randomly displaced supercells: 4 s on 4 vCPUs (AMD EPYC).", "r²SCAN+rVV10 single point, 74 runs (spin-polarised): from 22 s (120 atoms, 3 k-points) to 5.9 min (200 atoms, 2×2×2 k-mesh) on 16 vCPUs, summing to 2.3 h.", "PBEsol+U single point (40 atoms, 16 k-points, spin-polarised): 11 s on 16 vCPUs (AMD EPYC).", "PBEsol+U relaxation, 2 runs (40 atoms, spin-polarised): 26 s (16 k-points, 9 steps) and 30 s (48 k-points, 2 steps) on 16 vCPUs (AMD EPYC).", "PBEsol+U single point with band energies, 3 runs (40 atoms, 48 k-points, spin-polarised): from 55 s (bands at 32 k-points) to 2.6 min (bands at 20 k-points) on 16 vCPUs, summing to 6.0 min.", "PBEsol+U DFPT permittivity and Born charges with their ground state (40 atoms, 36 k-points, further k-points of its own for the field's response, spin-polarised): 5.3 min on 16 vCPUs (AMD EPYC).", "phono3py and FourPhonon, phonon Boltzmann transport with three-phonon scattering and randomly sampled four-phonon processes, after a fit of force constants to given forces (40 atoms, 105 three-phonon q-points): 17 min on 16 vCPUs (AMD EPYC).", "Together these used 45 vCPU-hours."]}}